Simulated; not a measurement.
{"formula": "CsCaMnCl5", "space_group": "C2/c", "property": "Bader charges", "method": {"name": "r²SCAN+U+rVV10 (U = 1.7 eV on Mn), with Bader's analysis of the density", "program": "our DFT code", "known_error": "In our tests on over 100 crystals, our DFT code's and VASP's mean charges of an element differed by 0.01 e in the median, and by about 0.3 e at most, in perchlorates, where our DFT code's match a calculation with all the electrons."}, "notes": ["A Bader charge is not an oxidation state: in a salt it's usually smaller, and in an alloy it also counts how the atoms share the space.", "Our own script averages the atoms' charges, and gives any maximum of the density on a bond between two like atoms of a non-metal or metalloid to those atoms.", "The remaining notes are on the crystal's structure and ground state.", "In our tests on five chlorides and bromides, the gap in r²SCAN with a U was up to 1.5 eV too narrow.", "r²SCAN+U+rVV10 can choose the wrong magnetic order, or give one to a crystal that really has none."], "caution": "The crystal's structure or ground state is in some doubt; see the notes after the results.", "values": {"mean_charges_e": {"Cs": 0.88, "Ca": 1.61, "Mn": 1.42, "Cl": -0.78}, "mean_basin_volumes_Å3": {"Cs": 38.4, "Ca": 13.2, "Mn": 14.3, "Cl": 36.2}}, "structure": {"cell": {"a": 9.048, "b": 12.349, "c": 9.78, "beta": 112.01}, "sites": [["Cs", "4e", 0, 0.3455, 0.25], ["Ca", "4a", 0, 0, 0], ["Mn", "4e", 0, 0.6874, 0.25], ["Cl", "4e", 0, 0.0755, 0.25], ["Cl", "8f", 0.1054, 0.2051, 0.6069], ["Cl", "8f", 0.1889, 0.4227, 0.9349]], "relaxed_in": "r²SCAN+U+rVV10 (U = 1.7 eV on Mn)", "starting_structure": "a calculated one from the Alexandria database"}, "ground_state": {"method": "r²SCAN+U+rVV10", "program": "our DFT code", "energy_above_hull_meV_per_atom": 73, "magnetic_order": "ferromagnetic", "kind_of_order_is_decided_in_this_method": false}, "notes_on_the_results": {"notes": ["The basins leave out 2% of the cell, where the density is under 0.001 electrons per bohr³.", "The remaining notes are on the crystal's structure and ground state.", "The magnetic order is undecided, since the lowest states are too close to rank with confidence.", "The gap depends on the order: in r²SCAN+U+rVV10 and on the same k-points, another state, with opposed spins and no net moment, has a gap that is 0.26 eV wider."]}, "run_times": {"this_property": ["Our DFT code, r²SCAN+U+rVV10 single point with Bader charges (16 atoms, 84 k-points, spin-polarised): 24 s on 16 vCPUs (AMD EPYC)."]}}